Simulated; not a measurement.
{"formula": "Cs2TlBiO4", "space_group": "I-4", "property": "relaxed structure and formation energy", "method": {"name": "r²SCAN", "program": "dft", "known_error": "On oxides and halides in our tests, it missed measured formation enthalpies by 0.07 eV per atom and volumes by 1% on average. Its competing phases and elements may have used any of our builds. Put on one zero, their energies agreed within 0.13 meV per atom in nine of ten, but about one magnetic run in fifty ended in another state."}, "notes": ["A learned potential took the relaxation's first steps, and DFT finished it. No distortion of lower symmetry was looked for, except any that an order of spins or orbitals brings, so the crystal may be unstable against one.", "The values with spin–orbit coupling rest on a further run, with no atom moved. All the others leave it out. In our tests on four compounds of Pb, formation energies lay 0.12 eV per atom below measured enthalpies on average without the coupling, and 0.03 below with it.", "The hull is built from a list of measured and predicted phases of these elements, in the same method. Most of those were relaxed by a learned potential and then loosely by DFT, which in a few left the potential's cell as it was.", "Without spin–orbit coupling, which lowers free atoms of Tl, Pb, Bi and Po, the cohesive energy is too high.", "A label such as Cs1 counts that element's sites, in the structure's order.", "The formation energy is relative to bcc Cs, hcp Tl, rhombohedral Bi and O₂ molecules.", "Our list of phases has no other structure of this formula, so none was compared.", "With spin–orbit coupling a gap in r²SCAN is usually too narrow, so it needn't be nearer the real one than the gap without."], "values": {"formation_energy_eV_per_atom": -1.195, "energy_above_hull_meV_per_atom": 74, "cohesive_energy_eV_per_atom": 3.33, "band_gap_eV": 1.09, "gap_is_direct": false, "least_direct_gap_eV": 1.52, "density_g_per_cm3": 6.54, "volume_Å3_per_atom": 23.6, "magnetic_order": "none", "formation_energy_with_spin_orbit_eV_per_atom": -1.135, "band_gap_with_spin_orbit_eV": 0.87, "least_direct_gap_with_spin_orbit_eV": 1.27, "dimensions_of_bonding": 3, "is_polar": false, "nearest_neighbours_Å": {"Tl–O": 2.17, "Bi–O": 2.2, "Cs–O": 3.07}, "neighbours": {"Cs1": "8 O (4 at 3.07 and 4 at 3.79 Å)", "Cs2": "8 O (4 at 3.07 and 4 at 3.76 Å)", "Tl": "4 O at 2.17 Å [TlO₄ tetrahedron, angles 104 to 121°]", "Bi": "4 O at 2.20 Å [BiO₄ tetrahedron, angles 105 to 120°]", "O": "1 Tl at 2.17 Å, 1 Bi at 2.20 Å (Tl–O–Bi 129°) and 4 Cs (2 at 3.07, 1 at 3.76 and 1 at 3.79 Å)"}, "shortest_distances_of_other_pairs_Å": {"Cs–Cs": 3.95, "Cs–Tl": 3.95, "Cs–Bi": 3.95, "Tl–Bi": 3.95}, "lowest_mixture_of_other_formulas": [{"formula": "CsTl3O5", "space_group": "Pnma", "share_of_atoms": 0.375, "formation_energy_eV_per_atom": -0.939, "structure_is_from": "the Materials Project"}, {"formula": "CsBiO2", "space_group": "C2/c", "share_of_atoms": 0.333, "formation_energy_eV_per_atom": -1.454, "structure_is_from": "the Materials Project"}, {"formula": "Cs3BiO3", "space_group": "P2_13", "share_of_atoms": 0.292, "formation_energy_eV_per_atom": -1.483, "structure_is_from": "the Materials Project"}], "energy_above_that_mixture_meV_per_atom": 74}, "structure": {"cell": {"a": 6.587, "c": 8.702}, "sites": [["Cs", "2a", 0, 0, 0], ["Cs", "2c", 0, 0.5, 0.25], ["Tl", "2b", 0, 0, 0.5], ["Bi", "2d", 0, 0.5, 0.75], ["O", "8g", 0.1434, 0.249, 0.6231]], "relaxed_in": "r²SCAN", "before_relaxation": {"source": "a calculated one from the Alexandria database", "space_group": "I-4", "cell": {"a": 6.596, "c": 9.16}, "sites": [["Cs", "2a", 0, 0, 0], ["Cs", "2c", 0, 0.5, 0.25], ["Tl", "2b", 0, 0, 0.5], ["Bi", "2d", 0, 0.5, 0.75], ["O", "8g", 0.1431, 0.2494, 0.6239]]}}, "notes_on_the_results": {"notes": ["Through its 4 O, Tl shares corners with 4 Bi. Through its 4 O, Bi shares corners with 4 Tl. That count leaves out Cs.", "No moments survive from a start with parallel spins.", "The band gap is indirect, from the zone-boundary point k = (0, 0, 1) to the zone-boundary point k = (0.5, 0.5, 0.5). The least direct gap lies at the zone-boundary point k = (0.5, 0.5, 0.5). Here k is in the reciprocal axes of the conventional cell.", "At its size, the gap in r²SCAN is typically 20 to 40% too narrow, by our tests, and can be under half the real one."]}, "run_times": {"relaxation_and_ground_state": ["The learned potential PET-MAD, first guess at the structure, which DFT may not use (8 atoms): 12 s on 4 vCPUs (AMD EPYC).", "r²SCAN single point, 3 runs (8 atoms): from 10 s (3×3×3 k-mesh) to 20 s (192 k-points) on 4 vCPUs (Intel Xeon), summing to 50 s.", "r²SCAN relaxation (8 atoms, 4×4×4 k-mesh, 6 steps): 24 s on 4 vCPUs (Intel Xeon).", "r²SCAN single point with band energies, 2 runs (8 atoms, 4×4×4 k-mesh): 19 s (bands at 34 k-points) and 32 s (bands at 76 k-points) on 4 vCPUs (Intel Xeon).", "r²SCAN+SOC single point with band energies (8 atoms, 3×3×3 k-mesh, bands at 11 k-points): 26 s on 4 vCPUs (Intel Xeon).", "r²SCAN+SOC single point with band energies (8 atoms, 3×3×3 k-mesh, with a search for the band edges over many further k-points): 11 s on 16 vCPUs (Intel Xeon).", "Together these used 14 vCPU-minutes."]}}